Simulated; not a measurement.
{"formula": "TeO3", "space_group": "Pna2_1", "property": "effective masses", "method": {"name": "r²SCAN without spin–orbit coupling or phonons, as the bare bands' conductivity masses, averaged over each edge's carriers at 300 K", "program": "The DFT code and BoltzTraP2 26.3.1", "known_error": "We have no test on bands as narrow as its holes', whose masses depend strongly on the functional, and whose real carriers often hop as small polarons, while in our tests the electrons' masses of 12 semiconductors were 8% off HSE06's."}, "notes": ["A carrier's mass is the harmonic mean over directions.", "The distance to the next band is the least at one k-point, among the states within 0.1 eV of the edge.", "Coordinates of k are in the reciprocal axes of the conventional cell.", "The remaining notes are on the crystal's structure and ground state.", "The gap in r²SCAN is typically 20 to 30% too narrow, by our tests."], "values": {"electron_mass_mₑ": 0.41, "electron_masses_by_direction_mₑ": {"along a": 0.38, "along b": 0.4, "along c": 0.47}, "electron_density_of_states_mass_mₑ": 0.4, "effective_density_of_conduction_states_at_300_K_per_cm3": 6.4e+18, "conduction_bottom_at": "Γ", "distance_to_the_next_conduction_band_eV": 1.22, "hole_mass_mₑ": 5.1, "hole_masses_by_direction_mₑ": {"along c": 3.3, "along b": 4.8, "along a": 12}, "hole_density_of_states_mass_mₑ": 11, "effective_density_of_valence_states_at_300_K_per_cm3": 9.6e+20, "valence_top_at": "near k = (0.44, 0.25, 0.36)", "distance_to_the_next_valence_band_eV": 0.0}, "structure": {"cell": {"a": 9.569, "b": 7.975, "c": 5.051}, "sites": [["Te", "4a", 0.0898, 0.12, 0], ["Te", "4a", 0.1257, 0.5285, 0.2889], ["O", "4a", -0.0014, 0.0701, 0.3284], ["O", "4a", 0.0287, 0.5754, 0.9636], ["O", "4a", 0.065, 0.7506, 0.391], ["O", "4a", 0.1799, 0.3132, 0.1577], ["O", "4a", 0.2064, 0.1415, 0.6767], ["O", "4a", 0.2447, 0.4949, 0.5996]], "relaxed_in": "r²SCAN", "starting_structure": "a calculated one from the Materials Project"}, "ground_state": {"method": "r²SCAN", "program": "dft", "energy_above_hull_meV_per_atom": 61, "magnetic_order": "none"}, "notes_on_the_results": {"notes": ["The remaining notes are on the crystal's structure and ground state.", "The crystal lies 61 meV per atom above another structure of this formula, a measured one (COD 7035629) in space group R-3c."]}, "run_times": {"this_property": ["r²SCAN single point with band energies, 6 runs (32 atoms, 24 k-points): from 16 s (bands at 36 k-points) to 2.1 min (bands at 320 k-points) on 16 vCPUs (AMD EPYC), summing to 7.1 min.", "r²SCAN single point with band energies (32 atoms, 24 k-points, bands at 1 k-point): 15 s on 4 vCPUs (AMD EPYC).", "BoltzTraP2, band interpolation and Boltzmann transport (32 atoms, 9 bands, 581 irreducible k-points): 12 s on 4 vCPUs (AMD EPYC).", "Together these used 1.9 vCPU-hours."]}}